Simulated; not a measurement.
{"formula": "Na3LaY2Te6", "space_group": "C2/m", "property": "spin–orbit splittings at the band edges", "method": {"name": "r²SCAN with spin–orbit coupling", "program": "dft", "known_error": "In our tests on 11 semiconductors with no atom heavier than tellurium, r²SCAN's split-off energies were typically 5% under the measured ones (in Carrier and Wei, arXiv:cond-mat/0403409), while its gaps are usually too narrow, and its spin splittings have had only one test against measurement (Sakano et al., arXiv:1205.3005)."}, "notes": ["The bands, and so the gap, were made self-consistent with spin–orbit coupling, with no atom moved.", "The crystal has an inversion, which with time reversal keeps every level twofold, so no band's spins are split.", "Coordinates of k are in the reciprocal axes of the conventional cell.", "The remaining notes are on the crystal's structure and ground state.", "The gap in r²SCAN+rVV10 is typically 20 to 30% too narrow, by our tests.", "With spin–orbit coupling a gap in r²SCAN+rVV10 is usually too narrow, so it needn't be nearer the real one than the gap without."], "structure": {"cell": {"a": 7.742, "b": 13.415, "c": 7.864, "beta": 109.2}, "sites": [["Na", "2a", 0, 0, 0], ["Na", "4g", 0, 0.337, 0], ["La", "2d", 0, 0.5, 0.5], ["Y", "4h", 0, 0.1671, 0.5], ["Te", "4i", 0.2349, 0, 0.7388], ["Te", "8j", 0.2479, 0.1723, 0.2612]], "relaxed_in": "r²SCAN+rVV10", "starting_structure": "a calculated one from the Alexandria database"}, "values": {"r²SCAN_gap_without_the_coupling_eV": 1.64, "r²SCAN_gap_with_the_coupling_eV": 1.36, "valence_top_at": "Γ", "conduction_bottom_at": "zone-boundary point k = (0, 1, 0)", "valence_split_off_energy_eV": 0.86, "valence_spin_splitting_meV": 0, "valence_spin_splitting_coefficient_α_eV_Å": 0, "conduction_spin_splitting_meV": 0, "conduction_spin_splitting_coefficient_α_eV_Å": 0}, "ground_state": {"method": "r²SCAN+rVV10", "program": "dft", "energy_above_hull_meV_per_atom": 4, "magnetic_order": "none"}, "notes_on_the_results": {"notes": ["Without the coupling, the valence edge at Γ has three levels within 122 meV. With it, the second pair of levels there lies 86 meV lower than the first, and the third 909 meV lower. That fits one threefold level which the crystal field has split, with a split-off energy of 861 meV, though the levels' orbitals weren't examined.", "Without the coupling, the conduction edge isn't a threefold level that lies clear of the other bands, so it gets no split-off energy."]}, "run_times": {"this_property": ["r²SCAN single point, 2 runs (12 atoms): 16 s (3×3×3 k-mesh) and 58 s (108 k-points) on 4 vCPUs (Intel Xeon).", "r²SCAN single point with band energies, 2 runs (12 atoms, 3×3×3 k-mesh): 21 s (bands at 81 k-points) and 21 s (bands at 52 k-points) on 16 vCPUs (Intel Xeon).", "r²SCAN single point with band energies (12 atoms, 3×3×3 k-mesh, bands at 15 k-points): 33 s on 4 vCPUs (Intel Xeon).", "r²SCAN+SOC single point with band energies (12 atoms, 3×3×3 k-mesh, with a search for the band edges over many further k-points): 25 s on 16 vCPUs (Intel Xeon).", "Together these used 25 vCPU-minutes."]}}